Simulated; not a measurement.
{"formula": "Sr2RhPt", "space_group": "Amm2", "property": "Bader charges", "method": {"name": "r²SCAN, with Bader's analysis of the density", "program": "our DFT code", "known_error": "In our tests on over 100 crystals, our DFT code's and VASP's mean charges of an element differed by 0.01 e in the median, and by about 0.3 e at most, in perchlorates, where our DFT code's match a calculation with all the electrons."}, "notes": ["A Bader charge is not an oxidation state: in a salt it's usually smaller, and in an alloy it also counts how the atoms share the space.", "Our own script averages the atoms' charges, and gives any maximum of the density on a bond between two like atoms of a non-metal or metalloid to those atoms.", "Electrons between the atoms, as in an electride, count as an atom's unless the density has a maximum there.", "The values leave out spin–orbit coupling."], "structure": {"cell": {"a": 4.624, "b": 4.6, "c": 10.434}, "sites": [["Sr", "2a", 0, 0, 0], ["Sr", "2b", 0.5, 0, 0.2874], ["Rh", "2a", 0, 0, 0.6853], ["Pt", "2b", 0.5, 0, 0.594]], "relaxed_in": "r²SCAN", "starting_structure": "a calculated one from the Alexandria database"}, "values": {"mean_charges_e": {"Sr": 1.31, "Rh": -1.16, "Pt": -1.46}, "mean_basin_volumes_Å3": {"Sr": 21.4, "Rh": 32.8, "Pt": 35.4}}, "ground_state": {"method": "r²SCAN", "program": "our DFT code", "energy_above_hull_meV_per_atom": 76, "magnetic_order": "none"}, "run_times": {"this_property": ["Our DFT code, r²SCAN single point with Bader charges (4 atoms, 1,890 k-points): 40 s on 4 vCPUs (AMD EPYC)."]}}